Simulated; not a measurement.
{"formula": "Co3InSn5", "space_group": "C2/m", "property": "plasma frequency and Fermi velocity", "method": {"name": "r²SCAN", "program": "The DFT code and BoltzTraP2 26.3.1", "known_error": "In our tests on 28 metals, its plasma frequencies missed the measured ones by 13% in the median and were mostly too high, most of all in the magnets Fe and FeSn, at 1.7 and 2.6 times the measured."}, "notes": ["BoltzTraP2 interpolated the bands from 3124 irreducible k-points. The sums over the Fermi surface are at 300 K, without spin–orbit coupling. The plasma frequency is Drude's, unscreened. All electrons are taken to have one mean free path λ, which isn't calculated. Correlations that make electrons heavier are left out.", "These are the figures of the magnetic order that is given, and can change much with that order.", "The remaining notes are on the crystal's structure and ground state.", "r²SCAN puts the magnetic metals Cr, Fe and Co too low in energy beside many of their compounds, so one that has been made can seem unstable, most of all where that element is among its competing phases. r²SCAN puts grey tin, the reference for Sn, about 0.1 eV per atom too far below white tin, the metal (against the real difference in Mehl et al., arXiv:2010.07168). So a metal's formation energy can be about 0.1 eV too high for each Sn atom, as our fit to measured intermetallics also finds, with a wide scatter. That changes its energy above the hull only where elemental Sn is a competing phase.", "r²SCAN can give a metal moments that are too large, or that the real one lacks, and can choose the wrong order."], "structure": {"cell": {"a": 11.085, "b": 8.77, "c": 9.471, "beta": 122.51}, "sites": [["Co", "2a", 0, 0, 0], ["Co", "2c", 0, 0, 0.5], ["Co", "4i", 0.333, 0, 0.8337], ["Co", "4i", 0.3394, 0, 0.334], ["In", "4i", 0.0966, 0, 0.3132], ["Sn", "4g", 0, 0.2822, 0], ["Sn", "4i", 0.2372, 0, 0.022], ["Sn", "4i", 0.4234, 0, 0.6414], ["Sn", "8j", 0.1627, 0.2164, 0.6645]], "relaxed_in": "r²SCAN", "starting_structure": "a calculated one from the Alexandria database"}, "values": {"plasma_frequency_eV": 3.27, "rms_fermi_velocity_1e5_m_per_s": 7.49, "resistivity_times_mean_free_path_1e-16_ohm_m2": 36.3, "lowest_plasma_frequency_eV": 2.88, "highest_plasma_frequency_eV": 3.9, "resistivity_times_mean_free_path_along_best_axis_1e-16_ohm_m2": 26.2, "resistivity_times_mean_free_path_along_worst_axis_1e-16_ohm_m2": 44.9, "spin_polarisation_of_current_percent": 90}, "ground_state": {"method": "r²SCAN", "program": "dft", "energy_above_hull_meV_per_atom": 80, "magnetic_order": "ferromagnetic"}, "notes_on_the_results": {"notes": ["The plasma frequency is 3.90 eV along [101], 2.93 along b and 2.88 at 10° from [10−1], with a root mean square of 3.27.", "The resistivity times λ is 26.2 × 10⁻¹⁶ Ω m² at 2° from [101], 44.7 at 8° from [10−1] and 44.9 along b, with a harmonic mean of 36.3.", "The mean plasma frequency is 3.19 eV for the majority spin and 0.72 eV for the minority spin, which add in squares. In these sums the two spins have 0.14 and 0.01 states per eV and atom, with root-mean-square velocities of 7.68 and 5.40 × 10⁵ m/s. With one relaxation time, the current's spin polarisation is 90%, in favour of the majority spin."]}, "run_times": {"this_property": ["r²SCAN single point with band energies, 17 runs (18 atoms, 240 k-points, spin-polarised): from 1.8 min (bands at 65 k-points) to 5.8 min (bands at 447 k-points) on 16 vCPUs (Intel Xeon), summing to 59 min.", "BoltzTraP2, band interpolation and Boltzmann transport, 5 runs (18 atoms): from 6 s (11 bands, 65 irreducible k-points) to 66 s (13 bands, 3,124 irreducible k-points) on 4 vCPUs (AMD EPYC), summing to 1.8 min.", "Together these used 16 vCPU-hours."]}}